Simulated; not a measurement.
{"formula": "La2CuTiO6", "space_group": "P2_1/c", "property": "relaxed structure and formation energy", "method": {"name": "r²SCAN+U (U = 3 eV on Cu and 1.4 eV on Ti)", "program": "dft", "known_error": "On oxides, oxysalts and halides of mono- and divalent Cu in our tests, each left out of the fit of its elements' energies, it missed measured formation enthalpies by 0.02 eV per atom on average. Its competing phases and elements may have used one too. Put on one zero, their energies agreed within 0.13 meV per atom in nine of ten, but about one magnetic run in fifty ended in another state."}, "notes": ["A learned potential took the relaxation's first steps, and DFT finished it. No distortion of lower symmetry was looked for, except any that an order of spins or orbitals brings, so the crystal may be unstable against one.", "The hull is built from a list of measured and predicted phases of these elements, in the same method. Most of those were relaxed by a learned potential and then loosely by DFT, which in a few left the potential's cell as it was.", "The energies of the metals with a U, and of O₂, F₂ and Cl₂, each have a shift that is fitted to measured formation enthalpies.", "A label such as O1 counts that element's sites, in the structure's order.", "The formation energy is relative to double hcp La, Cu's fitted energy, Ti's fitted energy and O₂'s fitted energy.", "Our list of phases has no other structure of this formula, so none was compared.", "The relaxed crystal is itself among the listed phases, one from the Materials Project.", "Its gap is called direct or indirect in the zone of the magnetic cell, which is twice as large as the crystal's primitive cell and folds its bands.", "In our tests on ten oxides and oxychlorides of divalent Cu, the gap in r²SCAN with a U missed measured ones by 0.4 eV on average, and was from 1.0 too narrow to 0.4 too wide.", "r²SCAN+U can choose the wrong magnetic order, or give one to a crystal that really has none."], "caution": "Some of these results are doubtful; see the notes after them.", "values": {"formation_energy_eV_per_atom": -3.121, "energy_above_hull_meV_per_atom": 17, "band_gap_eV": 1.8, "gap_is_direct": false, "least_direct_gap_eV": 1.84, "density_g_per_cm3": 6.52, "volume_Å3_per_atom": 12.35, "magnetic_order": "antiferromagnetic", "kind_of_order_is_decided_in_this_method": true, "net_moment_μB_per_formula_unit": 0.0, "dimensions_of_bonding": 3, "is_polar": false, "nearest_neighbours_Å": {"Ti–O": 1.94, "Cu–O": 1.95, "La–O": 2.41}, "neighbours": {"La": "8 O at 2.41 to 2.71 Å [2 more O at 3.24 to 3.30 Å]", "Cu": "6 O (2 at 1.95, 2 at 2.17 and 2 at 2.18 Å) [CuO₆ octahedron, uneven bonds]", "Ti": "6 O (2 at 1.94, 2 at 1.97 and 2 at 1.98 Å) [TiO₆ octahedron]", "O1": "1 Cu at 1.95 Å, 1 Ti at 1.98 Å (Cu–O–Ti 153°) and 2 La at 2.44 and 2.53 Å", "O2": "1 Ti at 1.94 Å, 1 Cu at 2.18 Å and 3 La (1 at 2.41, 1 at 2.68 and 1 at 2.71 Å)", "O3": "1 Ti at 1.97 Å, 1 Cu at 2.17 Å (Ti–O–Cu 153°) and 3 La (1 at 2.44, 1 at 2.67 and 1 at 2.69 Å)"}, "shortest_distances_of_other_pairs_Å": {"La–Cu": 3.23, "La–Ti": 3.24, "Cu–Ti": 3.83, "La–La": 3.86}, "lowest_mixture_of_other_formulas": [{"formula": "La2TiO5", "space_group": "Pnma", "share_of_atoms": 0.8, "formation_energy_eV_per_atom": -3.719, "structure_is_from": "the Materials Project"}, {"formula": "CuO", "space_group": "C2/c", "share_of_atoms": 0.2, "formation_energy_eV_per_atom": -0.813, "structure_is_from": "the Materials Project"}], "energy_above_that_mixture_meV_per_atom": 17}, "structure": {"cell": {"a": 5.62, "b": 5.742, "c": 9.466, "beta": 126.04}, "sites": [["La", "4e", 0.2569, 0.0459, 0.7497], ["Cu", "2a", 0, 0, 0], ["Ti", "2d", 0.5, 0, 0.5], ["O", "4e", 0.17, 0.0218, 0.2486], ["O", "4e", 0.2621, 0.6918, 0.0416], ["O", "4e", 0.35, 0.2198, 0.0427]], "relaxed_in": "r²SCAN+U (U = 3 eV on Cu and 1.4 eV on Ti)", "before_relaxation": {"source": "a calculated one from the Materials Project", "space_group": "P2_1/c", "cell": {"a": 5.617, "b": 5.746, "c": 9.593, "beta": 125.52}, "sites": [["La", "4e", 0.2606, 0.0471, 0.749], ["Cu", "2a", 0, 0, 0], ["Ti", "2d", 0.5, 0, 0.5], ["O", "4e", 0.1662, 0.0249, 0.2542], ["O", "4e", 0.2699, 0.7005, 0.0466], ["O", "4e", 0.3488, 0.2223, 0.0491]]}}, "notes_on_the_results": {"notes": ["Occupations of the d shells' natural orbitals, out of 1 for each spin, with U = 3 eV on Cu and 1.4 eV on Ti: Cu, majority 1.00 × 2, 0.99 × 3 and minority 1.00 × 2, 0.99 × 2, 0.30; Ti, 0.31, 0.29, 0.18, 0.17, 0.16 in both spins.", "The electrons with a U may settle in several states, and this is the lowest that a search found in this cell."]}, "run_times": {"relaxation_and_ground_state": ["The learned potential PET-MAD, first guess at the structure, which DFT may not use (20 atoms): 14 s on 4 vCPUs (AMD EPYC).", "r²SCAN+U single point, 5 runs (20 atoms): from 12 s (36 k-points, light settings) to 25 s (36 k-points, spin-polarised) on 4 vCPUs (AMD EPYC), summing to 1.7 min.", "r²SCAN+U single point, 12 runs (spin-polarised): from 11 s (20 atoms, 36 k-points, light settings) to 52 s (40 atoms, 80 k-points) on 16 vCPUs (AMD EPYC), summing to 4.6 min.", "r²SCAN+U search for the lowest filling of the orbitals, 2 runs (spin-polarised, light settings): 42 s (40 atoms, 9 k-points) and 61 s (20 atoms, 12 k-points) on 4 vCPUs (AMD EPYC).", "r²SCAN+U relaxation (20 atoms, 36 k-points, spin-polarised, 7 steps): 16 s on 16 vCPUs (AMD EPYC).", "r²SCAN+U single point with band energies, 3 runs (40 atoms, 80 k-points, spin-polarised): from 58 s (bands at 20 k-points) to 89 s (bands at 72 k-points) on 16 vCPUs (AMD EPYC), summing to 3.8 min.", "Together these used 2.6 vCPU-hours."]}}